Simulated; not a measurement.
{"series": "The I1 stacking fault on (0 0 0 1) in hcp Zr, by biaxial strain", "what_changes": "the biaxial strain", "about": "These values are gathered from the members' own records, and the series may have further members that aren't given here. A pair of members is compared in the methods that have both. The methods disagree on it if two put it in opposite orders, each by more than any stated margin, and it's otherwise too close to tell if one is within that margin. Signs are counted likewise. A percentage is null where the mean size is within the margin. Agreement between methods doesn't show that they're right.", "quantities": [{"quantity": "the fault's energy, in mJ/m²", "methods_and_checks": [{"for": ["−2% of biaxial strain", "+2% of biaxial strain"], "about": "r²SCAN relaxed a member in the DFT code, with plane waves and PAW, and any other functional is a single point on that structure, scaled to its own volume but for HSE06 and TASK. The strain lies in the fault's plane, and the crystal is free along the normal. Against measured intrinsic faults in eight fcc metals, three of them from compilations, the median error was 7% (11 mJ/m²) in r²SCAN, 9% in PBEsol and 21% in RPBE. Other stackings weren't checked, nor any hcp metal but Co. The effect of strain or of carriers hasn't been checked against measurements."}, {"for": ["none"], "about": "r²SCAN relaxed a member in the DFT code, with plane waves and PAW, and any other functional is a single point on that structure, scaled to its own volume but for HSE06 and TASK. Against measured intrinsic faults in eight fcc metals, three of them from compilations, the median error was 7% (11 mJ/m²) in r²SCAN, 9% in PBEsol and 21% in RPBE. Other stackings weren't checked, nor any hcp metal but Co."}], "members": [{"member": "−2% of biaxial strain", "r2SCAN": 175.0, "PBEsol": 147.0, "RPBE": 149.0, "LDA": 138.0}, {"member": "none", "r2SCAN": 175.0, "PBEsol": 157.0, "RPBE": 150.0, "LDA": 151.0}, {"member": "+2% of biaxial strain", "r2SCAN": 177.0, "PBEsol": 160.0, "RPBE": 152.0, "LDA": 160.0}], "agreement": {"margin": 2.0, "all methods": {"on_each_member's_sign": {"agree": 3, "disagree": 0}, "on_each_pair's_order": {"agree": 0, "disagree": 0, "too_close_to_tell": 3}}, "PBEsol against r2SCAN": {"on_each_member's_sign": {"agree": 3, "disagree": 0}, "on_each_pair's_order": {"agree": 0, "disagree": 0, "too_close_to_tell": 3}, "mean_difference": -21.0, "mean_absolute_difference_as_percent_of_the_mean_size": 12.0, "mean_absolute_difference_in_changes_between_members_as_percent_of_their_mean_size": null}, "RPBE against r2SCAN": {"on_each_member's_sign": {"agree": 3, "disagree": 0}, "on_each_pair's_order": {"agree": 0, "disagree": 0, "too_close_to_tell": 3}, "mean_difference": -25.3, "mean_absolute_difference_as_percent_of_the_mean_size": 14.4, "mean_absolute_difference_in_changes_between_members_as_percent_of_their_mean_size": null}, "LDA against r2SCAN": {"on_each_member's_sign": {"agree": 3, "disagree": 0}, "on_each_pair's_order": {"agree": 0, "disagree": 0, "too_close_to_tell": 3}, "mean_difference": -26.0, "mean_absolute_difference_as_percent_of_the_mean_size": 14.8, "mean_absolute_difference_in_changes_between_members_as_percent_of_their_mean_size": null}}}]}